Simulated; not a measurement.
{"formula": "Ag2SiF6", "space_group": "C2/m", "property": "orbital make-up of the electronic states", "method": {"name": "r²SCAN, with Löwdin's projections of the states", "program": "our DFT code", "known_error": "In our tests on 61 crystals, our DFT code and VASP agreed within 0.05 eV on a centre and 1 point on a share nine times in ten, but another choice of orbitals often changes a share by 10 to 60% of itself, and typically moves a centre by 0.1 eV, or by 0.3 for an early metal's d and 0.7 for a metal's p."}, "notes": ["Our DFT code projects the states on free atoms' orbitals, made orthogonal by Löwdin's method, and our own script averages over energy, so counts and shares are approximate.", "A shell's centre is the mean energy of the middle 80% of its filled states, over all its element's atoms, and its marks are the means around their 10% and 90% points. Its count includes its share of the bonds, so a formally empty shell has one too.", "What a shell has below the lowest energy that is counted, as in the 2s bands of N, O and F, is left out, so its count can be short.", "Energies are from the valence-band top, and states are counted down to −12 eV. A shell may have gaps between its marks, so its centre is a mean and needn't be a level. Weight in a distant band can pull a mark far out, and the centre too.", "The shares of the highest filled and the lowest empty state are means over any states that are degenerate with them. Those within 0.3 eV can differ, since a flatter band nearby can outweigh that state.", "The remaining notes are on the crystal's structure and ground state.", "r²SCAN puts Cu's and Ag's filled d levels too high, so such a compound's gap is typically 1 to 2 eV too narrow, and can close."], "caution": "Some of these results are doubtful; see the notes after them.", "structure": {"cell": {"a": 9.437, "b": 5.348, "c": 5.894, "beta": 128.36}, "sites": [["Ag", "4i", 0.222, 0, 0.7162], ["Si", "2a", 0, 0, 0], ["F", "4i", 0.219, 0, 0.3042], ["F", "8j", 0.048, 0.2238, 0.8531]], "relaxed_in": "r²SCAN", "starting_structure": "a calculated one from the Alexandria database"}, "values": {"filled_shells": {"Ag 4d": {"electrons_per_atom": 10.0, "centre_eV": -0.41, "lower_mark_eV": -1.7, "upper_mark_eV": -0.1}, "Si 3p": {"electrons_per_atom": 0.6, "centre_eV": -6.11, "lower_mark_eV": -6.3, "upper_mark_eV": -5.2}, "F 2p": {"electrons_per_atom": 5.6, "centre_eV": -4.12, "lower_mark_eV": -6.4, "upper_mark_eV": -2.3}}, "shares_within_0.3_eV_of_the_valence_band_top_percent": {"Ag 4d": 88, "F 2p": 11}, "shares_within_0.3_eV_of_the_conduction_band_bottom_percent": {"F 2p": 3, "Ag 4d": 1, "the rest": 95}, "shares_of_the_highest_filled_state_percent": {"Ag 4d": 85, "F 2p": 15}, "shares_of_the_lowest_empty_state_percent": {"Ag 4d": 1, "F 2p": 1, "the rest": 97}}, "ground_state": {"method": "r²SCAN", "program": "our DFT code", "energy_above_hull_meV_per_atom": 0, "magnetic_order": "none"}, "notes_on_the_results": {"notes": ["The rest of the states lies in shells that aren't named, such as most elements' outer s, or in no orbital, as between the atoms. At the conduction-band bottom it is so large that the named shells are a poor description. Most metals' empty p shells aren't projected on, so their neighbours' counts and shares take in part of that weight.", "The remaining notes are on the crystal's structure and ground state.", "The crystal's relaxation began in space group P2_1/c with 18 atoms in the primitive cell, and ended within 0.03 Å of the higher symmetry of space group C2/m."]}, "run_times": {"this_property": ["Our DFT code, r²SCAN single point with density of states (9 atoms, 6×6×6 k-mesh, 13×13×13 k-mesh for the density of states): 17 s on 16 vCPUs (AMD EPYC)."]}}